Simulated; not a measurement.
{"formula": "PrInO3", "space_group": "Pnma", "property": "effective masses", "method": {"name": "r²SCAN without spin–orbit coupling or phonons, as the bare bands' conductivity masses, averaged over each edge's carriers at 300 K", "program": "Our DFT code and BoltzTraP2 26.3.1", "known_error": "We have no test with 4f electrons in the core, and in our tests against HSE06 with spin–orbit coupling, r²SCAN's mean masses were 8% off for the electrons of 12 semiconductors and 13% off for the holes of nine, which were mostly too light."}, "notes": ["A carrier's mass is the harmonic mean over directions.", "The distance to the next band is the least at one k-point, among the states within 0.1 eV of the edge.", "Spin–orbit coupling on its heavy atoms can change the masses markedly.", "Real 4f levels, which are left out, can lie within the gap, and then take the place of a band edge.", "The remaining notes are on the crystal's structure and ground state.", "Pr is calculated as trivalent, with its 4f electrons held in the core, so their moment and levels are left out. Its PAW file is pslibrary's, regenerated with an added f projector that was set by agreement with VASP.", "Pr's filled 4f level can really lie above the anions' bands, and narrow the gap greatly.", "The gap in r²SCAN is usually too narrow, unless a real 4f level lies inside it."], "caution": "The crystal's structure or ground state is in some doubt; see the notes after the results.", "values": {"electron_mass_mₑ": 0.42, "electron_masses_by_direction_mₑ": {"along a": 0.37, "along c": 0.43, "along b": 0.45}, "electron_density_of_states_mass_mₑ": 0.41, "effective_density_of_conduction_states_at_300_K_per_cm3": 6.6e+18, "conduction_bottom_at": "Γ", "distance_to_the_next_conduction_band_eV": 1.96, "hole_mass_mₑ": 1.3, "hole_masses_by_direction_mₑ": {"along a": 0.73, "along c": 1.4, "along b": 4.1}, "hole_density_of_states_mass_mₑ": 1.6, "effective_density_of_valence_states_at_300_K_per_cm3": 4.9e+19, "valence_top_at": "Γ", "distance_to_the_next_valence_band_eV": 0.0}, "structure": {"cell": {"a": 5.958, "b": 8.205, "c": 5.676}, "sites": [["Pr", "4c", 0.0606, 0.25, 0.4812], ["In", "4a", 0, 0, 0], ["O", "4c", 0.4526, 0.25, 0.6182], ["O", "8d", 0.1971, 0.5618, 0.6945]], "relaxed_in": "r²SCAN", "starting_structure": "a calculated one from the Materials Project"}, "ground_state": {"method": "r²SCAN", "program": "our DFT code", "energy_above_hull_meV_per_atom": 0, "magnetic_order_without_4f_moments": "none"}, "notes_on_the_results": {"notes": ["The remaining notes are on the crystal's structure and ground state.", "Learned potentials relaxed some other structures of this formula and put them higher, and DFT didn't calculate them, so one may still be lower."]}, "run_times": {"this_property": ["Our DFT code, r²SCAN single point with band energies, 6 runs (20 atoms, 36 k-points): from 8 s (bands at 35 k-points) to 19 s (bands at 320 k-points) on 16 vCPUs (AMD EPYC), summing to 79 s.", "BoltzTraP2, band interpolation and Boltzmann transport (20 atoms, 7 bands, 434 irreducible k-points): 13 s on 4 vCPUs (AMD EPYC).", "Together these used 22 vCPU-minutes."]}}